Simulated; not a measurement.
{"film": "amorphous In–Ga–Zn oxide (In:Ga:Zn = 3:2:1)", "defect": "one H in an oxygen vacancy", "method": "Plane-wave PAW DFT in VASP 6.6.1, with the potentials In_d, Ga_d_GW, Zn, O and H, at 450 eV, in a periodic amorphous cell of about 72 metal atoms, made self-consistent at the one k-point (¼, ¼, ¼). Each run begins with a rough one in PBEsol, which in a charged cell gives a BRMIX warning, as it starts from neutral atoms. Every run is a single point at a structure that r²SCAN relaxed in our DFT code, in a cell that a learned potential had quenched. A defect's structure is a minimum from a search about one site. It needn't be the lowest there, nor its charge the stable one. The cell has one defect for about 100 O, and a uniform background cancels any charge. Its O are matched to the perfect film's by the least movement, which also names any vacant site, and a distance from the defect is from the nearest of that site and its H. r²SCAN and LAK are meta-GGAs, and HSE06 is a screened hybrid. A quadrupole coupling, as NMR sees it, is C_Q = eQV_zz/h, where V_zz is the largest principal value in size of the electric field gradient at the nucleus, with the atoms at rest and no spin. η is that tensor's asymmetry, from 0 to 1, and near 1 the sign of C_Q means little. Q is 2.85783 for ²H, −25.58 for ¹⁷O, 772 for ¹¹⁵In, 107 for ⁷¹Ga and 122 for ⁶⁷Zn, in mb (Pyykkö, Mol. Phys. 116, 1328, 2018), the last good to 8%. The cores are frozen, so their polarisation is left out. The atoms described are any H, any hydroxyl's O, the nearest metal to any H on metal and, where electrons are trapped, the nearby metal or pair of metals whose spheres gain most s electrons in r²SCAN. Beside an H, those must also match the metals that hold the electrons in our DFT code. If that leaves no O or no metal, the most changed one is added, which is that within 4 Å whose 1s level the defect moves most, up or down. In, Ga and Zn count as bonded to O within 2.65, 2.35 and 2.5 Å, and to H within 2.45, 2.2 and 2.25, and H to O within 1.3.", "film's_making": "The film is modelled by 8 cubic, periodic and stoichiometric cells of 174 atoms, with no surface and no hydrogen of their own. A learned potential cooled each from a melt, at 10 K/ps from 1,900 to 700 K, at no pressure. r²SCAN relaxed the cells to zero pressure, though a cube keeps a shear stress of about 1 GPa, and aged them: it put a vacancy (neutral, and +2) or a proton at each O, or a hydride beside each metal atom, relaxed, undid that and relaxed again, and kept any form that was over 0.04 eV lower with no O–O or metal–metal bond. A wider search can still find lower ones. A sputtered or ALD film isn't made so, and its structure may differ.", "known_errors": "Against PySCF's r²SCAN with all electrons in 11 small molecules, the gradients at In, Ga and Zn were on average 10 to 12% too small with the usual potentials, and 2 to 4% with semicore ones, which free the next s and p shells. With either they were about 4% too small at O, and 3% too large at H. In four cells of amorphous InGaZnO₄, semicore potentials raised In's by 10%, Ga's by 9% and Zn's by 4%. No value here is corrected for that. In five defects' cells with the usual potentials, a cutoff of 600 eV or four k-points moved an element's in r²SCAN by under 1% on average. No larger cell was tried, and no second code has repeated a film.", "lab_check": "Against seven measured couplings of Zn, Ga and O in crystalline oxides and hydroxides, r²SCAN's median miss was 20%, which misses our bar of 15%, LAK's 20% and HSE06's 18%. r²SCAN's were 20 to 26% too small at three Ga, 43% at the one Zn, and up to 17% too large at three O. With semicore potentials, which we tried afterwards, its median miss was 18%. We found none at In or H, or in a film.", "series": "Quadrupole couplings: single H atoms in oxygen vacancies in amorphous In–Ga–Zn oxide (In:Ga:Zn = 3:2:1)", "cell": {"name": "cell 7, site 80, from a later search", "atoms_with_no_defect": "In36 Ga24 Zn12 O102", "side_Å": 13.07, "film's_density_g/cm³": 6.15}, "charge": "−1", "hydrogen_is": "H on metal", "metals_about_the_vacant_site_in_the_perfect_film": "In2Ga2", "atoms_within_4_Å_of_the_defect_or_described_below,_by_their_numbers_in_this_cell,_xyz_in_Å": "the vacant site: 1.46 -0.09 1.28; H 173: 0.00 0.00 0.00; Ga 46: 2.50 -0.91 2.10; In 15: -1.02 -0.43 1.28; Ga 54: 1.92 1.39 2.05; O 126: 1.51 0.63 -1.27; Ga 42: 0.02 0.31 -2.29; O 84: 2.75 -2.18 0.69; O 120: 1.42 -1.72 3.37; O 164: -2.17 1.57 0.41; O 163: -0.49 -1.45 -2.25; O 170: 0.68 2.60 1.29; O 168: -1.62 1.21 -1.96; O 90: -0.69 -2.54 1.06; O 143: 3.20 2.15 0.81; In 5: 2.64 -1.09 -1.22; O 144: -2.81 -1.21 -0.03; O 98: 2.16 1.38 3.95; O 136: -1.04 0.23 3.22; O 85: 4.36 -0.77 2.41; Ga 55: -3.05 0.37 -0.94; In 6: -1.52 -2.80 -0.94; Ga 49: -1.48 2.91 -0.75; In 29: 1.83 2.78 -0.70; O 108: 4.55 -0.37 -0.55; Ga 57: 4.66 1.34 0.15; In 4: 1.35 -0.44 4.97; O 119: 0.06 3.48 -1.59", "about_this_form": ["Its H is bonded as at charge +1, and metals nearby trap the two further electrons. Except in Ga-rich films with no In, such forms nearly always lie over their site's form at +1 in HSE06, even with the Fermi level at the conduction edge.", "The film doesn't go back once this defect is undone, so its changes include a lasting rearrangement."], "nuclei": [{"nucleus": "²H of atom 173", "is": "an H on metal", "neighbours_(and_how_many_O_each_metal_has)": "In at 1.69 Å (4 O); nearest O at 2.07 and 2.71 Å", "C_Q_MHz": {"r²SCAN": 0.068, "LAK": 0.072, "HSE06": 0.069}, "η": {"r²SCAN": 0.06, "LAK": 0.07, "HSE06": 0.06}}, {"nucleus": "¹⁷O of atom 126", "is": "the most changed O within 4 Å", "neighbours_(and_how_many_O_each_metal_has)": "Ga at 1.83 Å (4 O), In at 2.06 Å (5 O), In at 2.25 Å (6 O); H at 2.07 Å", "from_the_defect_Å": 2.07, "in_the_perfect_film": "Ga at 1.86 Å (5 O), In at 2.10 Å (6 O), In at 2.12 Å (6 O)", "moved_from_there_Å": 0.35, "in_the_perfect_film_in_r²SCAN": {"C_Q_MHz": 5.88, "η": 0.36}, "C_Q_MHz": {"r²SCAN": 6.78, "LAK": 6.58, "HSE06": 7.03}, "η": {"r²SCAN": 0.24, "LAK": 0.23, "HSE06": 0.24}}, {"nucleus": "¹¹⁵In of atom 15", "is": "the nearest metal to an H on metal", "neighbours": "O at 2.05, 2.15, 2.35 and 2.47 Å; H at 1.69 Å; nearest metal Ga at 3.12 Å", "from_the_defect_Å": 1.69, "in_the_perfect_film": "O at 2.10, 2.11, 2.24, 2.25, 2.29 and 2.52 Å; nearest metal In at 3.15 Å", "moved_from_there_Å": 0.28, "in_the_perfect_film_in_r²SCAN": {"C_Q_MHz": -199, "η": 0.94}, "C_Q_MHz": {"r²SCAN": -463, "LAK": -460, "HSE06": -484}, "η": {"r²SCAN": 0.81, "LAK": 0.79, "HSE06": 0.81}}, {"nucleus": "⁷¹Ga of atom 54", "is": "a metal with a share of the trapped electrons", "neighbours": "O at 1.88, 1.91 and 1.94 Å; nearest metal Ga at 2.38 Å", "from_the_defect_Å": 1.73, "in_the_perfect_film": "O at 1.82, 1.86, 1.88 and 1.88 Å; nearest metal Ga at 2.93 Å", "moved_from_there_Å": 0.21, "s_electrons_gained_in_r²SCAN": 0.1, "in_the_perfect_film_in_r²SCAN": {"C_Q_MHz": -20.8, "η": 0.17}, "C_Q_MHz": {"r²SCAN": 23.3, "LAK": 23.8, "HSE06": 24.2}, "η": {"r²SCAN": 0.96, "LAK": 0.99, "HSE06": 0.98}}, {"nucleus": "⁷¹Ga of atom 46", "is": "a metal with a share of the trapped electrons", "neighbours": "O at 1.85, 1.90 and 1.91 Å; nearest metal Ga at 2.38 Å", "from_the_defect_Å": 1.56, "in_the_perfect_film": "O at 1.79, 1.83, 1.89 and 1.90 Å; nearest metal Ga at 2.93 Å", "moved_from_there_Å": 0.39, "s_electrons_gained_in_r²SCAN": 0.09, "in_the_perfect_film_in_r²SCAN": {"C_Q_MHz": -25.9, "η": 0.7}, "C_Q_MHz": {"r²SCAN": 20.9, "LAK": 21.7, "HSE06": 21.8}, "η": {"r²SCAN": 0.52, "LAK": 0.62, "HSE06": 0.56}}], "other_atoms_within_4_Å": {"columns": "the atom (and its neighbours), its distance from the defect in Å, C_Q in MHz in the perfect film in r²SCAN, the same here in r²SCAN, LAK and HSE06, and η here in r²SCAN", "rows": ["Ga 42 (4 O, was 5 O) 2.31 8.4 22.7 22.8 23.4 0.18", "O 84 (In2Ga2) 2.53 3.10 3.82 3.56 3.91 0.79", "O 120 (InGa2) 2.65 6.07 5.56 5.20 5.80 0.11", "O 164 (In2Ga2) 2.72 -2.89 2.21 -2.13 2.37 0.96", "O 163 (InGa2, was In3Ga) 2.72 -1.16 4.12 3.75 4.40 0.84", "O 170 (InGa2) 2.79 4.35 4.47 4.13 4.71 0.71", "O 168 (InGa3) 2.81 1.51 2.35 2.21 2.46 0.65", "O 90 (In2Ga) 2.84 -3.79 3.61 3.40 3.72 0.36", "O 143 (InGa2) 2.87 4.28 4.40 4.12 4.64 0.57", "In 5 (5 O, was 6 O) 2.94 -162 -217 -217 -229 0.97", "O 144 (In2GaZn) 3.06 -3.01 -2.64 -2.49 -2.71 0.43", "O 98 (In2Ga) 3.12 5.93 5.19 4.86 5.35 0.29", "O 136 (In3) 3.18 5.64 5.13 4.80 5.41 0.39", "O 85 (InGaZn) 3.19 4.45 4.75 4.47 4.95 0.27", "Ga 55 (5 O) 3.21 10.9 5.9 5.9 6.2 0.71", "In 6 (6 O) 3.33 138 167 165 176 0.60", "Ga 49 (5 O) 3.35 -15.3 -21.5 -21.6 -22.4 0.28", "In 29 (6 O) 3.40 166 -142 -141 -150 0.54", "O 108 (In2GaZn) 3.60 2.23 2.25 2.16 2.31 0.77", "Ga 57 (4 O) 3.69 18.7 19.1 19.1 19.8 0.39", "In 4 (6 O) 3.71 -324 -275 -273 -292 0.92", "O 119 (In2Ga, was In3Ga) 3.83 4.35 5.14 4.88 5.32 0.22"]}, "run_times": ["r²SCAN ground state, with core levels and field gradients, in VASP, 2 runs (174 atoms): 505 to 1,096 s each on 16 vCPUs (AMD EPYC, Intel Xeon).", "LAK ground state, with core levels and field gradients, in VASP (174 atoms): 1,113 s on 16 vCPUs (AMD EPYC).", "HSE06 ground state, with core levels and field gradients, in VASP (174 atoms): 2,960 s on 16 vCPUs (AMD EPYC)."]}